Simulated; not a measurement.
{"formula": "KTiO(AsO4)", "space_group": "Pna2_1", "property": "the electronic and static permittivities, Born charges and optical vibrations at Γ", "method": {"name": "the dielectric response, starting from the crystal as relaxed in PBE+D3", "program": "our DFT code", "run_in": "PBE+D3", "as_run": ["Our DFT code calculated the response to a field and the vibrations at Γ by perturbation theory in PBE+D3, for the relaxed crystal."], "by_quantity": ["birefringence: PBE+D3, of the electrons alone, at long wavelengths; in size", "refractive index: PBE+D3, of the electrons alone, at long wavelengths"], "in_general": "Perturbation theory gives the electronic permittivity and, except in most magnets, the Born charges. Where it can't take the ground state's functional, another stands in. Harmonic vibrations give the ions' part. Against measurements, r²SCAN's electronic permittivity was typically 5% off (HSE06's 2%), at worst 31% high or 66% low, and the top frequency 3%. Across 120 crystals, r²SCAN's static permittivity was typically 4% off below 20, and 21% above. Our DFT code gives the electrons' response and force constants. A repeat uses VASP. Our own scripts take slopes where runs give only forces or Berry phases, impose symmetry and sum rules, find the modes, and apply Gonze and Lee's formulas."}, "notes": ["Our DFT code calculated the response to a field and the vibrations at Γ by perturbation theory in PBE+D3, for the relaxed crystal."], "values": {"electronic_permittivity": 3.8, "static_permittivity": 22.0, "refractive_index": 1.949, "birefringence": 0.13, "lowest_optical_vibration_at_Γ_in_cm⁻¹": 33, "highest_vibration_at_Γ_without_the_longitudinal_shift_in_cm⁻¹": 902, "highest_vibration_at_Γ_with_the_longitudinal_shift_in_cm⁻¹": 903}, "structure": {"cell": {"a": 13.185, "b": 6.605, "c": 10.794}, "sites": [["K", "4a", 0.1091, 0.1987, 0], ["K", "4a", 0.1205, 0.7805, 0.2551], ["Ti", "4a", 0.1264, 0.5092, 0.5673], ["Ti", "4a", 0.2437, 0.7683, 0.821], ["As", "4a", 0.0037, 0.3291, 0.3109], ["As", "4a", 0.1803, 0.0119, 0.5611], ["O", "4a", 0.0034, 0.5411, 0.6739], ["O", "4a", 0.0128, 0.5041, 0.424], ["O", "4a", 0.0969, 0.831, 0.8355], ["O", "4a", 0.1088, 0.1792, 0.2941], ["O", "4a", 0.1025, 0.2111, 0.5908], ["O", "4a", 0.1071, 0.8097, 0.5221], ["O", "4a", 0.2151, 0.5639, 0.6854], ["O", "4a", 0.2204, 0.4559, 0.4359], ["O", "4a", 0.2355, 0.5434, 0.9411], ["O", "4a", 0.2427, 0.4729, 0.1861]], "relaxed_in": "PBE+D3", "starting_structure": "a measured one from the Crystallography Open Database"}, "notes_on_the_results": {"notes": ["Electronic permittivity ε∞, with the ions held: 3.61 along a, 3.67 along b and 4.12 along c, with a mean of 3.80. Well below the gap and above the vibrations, the mean gives a refractive index of 1.949, and the birefringence is 0.130.", "Born charges in e, as means over directions, with their range over an element's sites: K +1.25 to +1.26, Ti +5.64 to +5.96, As +3.86 to +3.91, O −2.78 to −1.97.", "Static permittivity, with the ions free and the cell held: 14.8 along a, 16.9 along b and 34.2 along c, with a mean of 22.0. Of the 18.2 that the ions add to the mean, 1.71 comes from the vibration at 204 cm⁻¹ (kinetic energy 60% O, 21% As and 18% Ti). The lowest vibration that adds 0.1 or more is at 33 cm⁻¹ (51% O, 20% As, 19% Ti and 10% K), and adds 1.12. The polar vibrations' mean frequency, weighted by what each adds and taken over inverse squares, is 100 cm⁻¹.", "Optical vibrations at Γ, without the longitudinal shift, run from 33 to 902 cm⁻¹, and number 189. The lowest one's kinetic energy is 51% O, 20% As, 19% Ti and 10% K, and the highest one's 86% O and 11% As. With the field that a long polar wave brings, the highest frequency in any direction is 903 cm⁻¹."]}, "run_times": {"this_calculation": ["Our DFT code, PBE+D3 DFPT Γ-point phonons, permittivity and Born charges with their ground state (64 atoms, 12 k-points, 48-point k-mesh for the field's response in a reduced basis): 85 min on 16 vCPUs (AMD EPYC)."]}}